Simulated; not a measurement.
{"film": "amorphous In₂O₃", "defect": "one H in an oxygen vacancy", "method": "Plane-wave PAW DFT in VASP 6.6.1, with the potentials In_d, Ga_d_GW, Zn, O and H, at 450 eV, in a periodic amorphous cell of about 72 metal atoms, made self-consistent at the one k-point (¼, ¼, ¼). Each run begins with a rough one in PBEsol, which in a charged cell gives a BRMIX warning, as it starts from neutral atoms. Every run is a single point at a structure that r²SCAN relaxed in our DFT code, in a cell that a learned potential had quenched. A defect's structure is a minimum from a search about one site. It needn't be the lowest there, nor its charge the stable one. The cell has one defect for about 100 O, and a uniform background cancels any charge. Its O are matched to the perfect film's by the least movement, which also names any vacant site, and a distance from the defect is from the nearest of that site and its H. r²SCAN and LAK are meta-GGAs, and HSE06 is a screened hybrid. A shift is a core electron's binding energy, as XPS sees it, less its element's mean in the perfect cell. An initial-state shift has no hole, and is that of the depth of r²SCAN's 1s level, for the metals too. A shift with the hole comes from the cost in total energy of taking an electron from one atom's O 1s, In 3d, Ga 2p or Zn 2p shell and out of the cell, while the valence electrons relax, without spin, and the atoms and the other core electrons are held. That cost less the 1s level's depth is set against its mean over eight O, or two atoms of that metal, drawn at random from the perfect cell, and the difference is added to the initial-state shift. A defect's cell is aligned with the perfect one on the levels of the half of the atoms that lie furthest from the defect. The atoms described are any hydroxyl's O, the nearest metal to any H on metal and, where electrons are trapped, the nearby metal or pair of metals whose spheres gain most s electrons in r²SCAN. Beside an H, those must also match the metals that hold the electrons in our DFT code. If that leaves no O or no metal, the most changed one is added, which is that within 4 Å whose 1s level the defect moves most, up or down. In, Ga and Zn count as bonded to O within 2.65, 2.35 and 2.5 Å, and to H within 2.45, 2.2 and 2.25, and H to O within 1.3.", "film's_making": "The film is modelled by 7 cubic, periodic and stoichiometric cells of 180 atoms, with no surface and no hydrogen of their own. A learned potential cooled each from a melt, at 30 K/ps from 1,900 to 700 K, at no pressure. Most compositions were cooled more slowly, but those like this one then tend to crystallise. 5 more of this film's cells were dropped for beginning to crystallise. r²SCAN relaxed the cells to zero pressure, though a cube keeps a shear stress of about 1 GPa, and aged them: it put a vacancy (neutral, and +2) or a proton at each O, or a hydride beside each metal atom, relaxed, undid that and relaxed again, and kept any form that was over 0.04 eV lower with no O–O or metal–metal bond. A wider search can still find lower ones. A sputtered or ALD film isn't made so, and its structure may differ.", "known_errors": "An initial-state shift can have the wrong sign beside a defect: in our first 450 or so defects, r²SCAN's hole added 0.4 to 1.0 eV at a hydroxyl, and took 0.3 to 1.0 eV from a metal with trapped electrons, 0.2 ± 0.1 from a hydride's metal and 0.1 ± 0.2 from an O beside a vacancy. Beside a charged defect that was alone, with no free carriers, the shifts would be roughly 0.2 eV higher for each positive charge and lower for each negative one, which can be 100% of them, and that isn't added. The few drawn atoms leave the zero of the shifts with a hole unsure by about 0.04 eV, or 8% of a shift of 0.5 eV. In five defects' cells, a cutoff of 600 eV or four k-points moved r²SCAN's shifts by at most 0.01 eV, or 2% of their mean size. Between gases, such shifts were within about 5% of those of PySCF with all electrons, though each metal had only two or three gases. No larger cell was tried, and no second code has repeated a film.", "lab_check": "Against hydroxyls' measured O 1s shifts in eight crystalline hydroxides and oxyhydroxides, r²SCAN's were 14% (0.16 eV) off on average, mostly too small, which passes our bar of 25%. LAK's and HSE06's were 12% off. In amorphous InGaZnO₄, ZnGa₂O₄ and ZnAl₂O₄, seven separations of O 1s from a metal's line, less the same in that metal's own oxide, were 92% (0.23 eV) off in r²SCAN, which misses that bar, though the sources themselves scatter by 0.1 to 0.3 eV. The shifts of metal–metal bonds in GaSe and InSe had the right sign and were 33% too small, but are too few for a test. No shift at a vacancy or a hydride was checked.", "series": "XPS shifts: single H atoms in oxygen vacancies in amorphous In₂O₃", "cell": {"name": "cell 3, site 100", "atoms_with_no_defect": "In72 O108", "side_Å": 13.46, "film's_density_g/cm³": 6.77}, "charge": "+1", "hydrogen_is": "H on metal", "metals_about_the_vacant_site_in_the_perfect_film": "In3", "atoms_within_4_Å_of_the_defect_or_described_below,_by_their_numbers_in_this_cell,_xyz_in_Å": "the vacant site: -0.02 0.09 -0.30; H 179: 0.00 0.00 0.00; In 54: -0.08 -1.20 1.44; In 62: 1.84 0.78 -1.24; In 51: -1.21 2.07 -0.30; O 81: 0.63 2.49 -1.26; O 109: 1.85 -2.07 0.82; O 122: -0.41 2.37 1.62; O 97: -2.06 -1.81 0.93; O 89: 2.64 1.05 0.69; O 175: 1.87 -1.28 -2.10; O 144: -2.34 1.52 -2.06; O 166: -0.13 -0.41 3.34; O 106: -3.08 1.29 0.44; O 178: -0.13 -3.22 -1.89; O 101: -1.26 -0.56 -3.71; In 50: 3.47 -0.73 1.27; In 10: 1.86 -3.13 -1.11; In 40: -1.92 -3.17 -0.92; In 29: -0.65 1.54 3.51; In 20: -3.86 -0.70 0.38; O 139: -3.42 -1.69 -1.42", "atoms": [{"line": "O 1s of atom 81", "is": "the most changed O within 4 Å", "neighbours_(and_how_many_O_each_metal_has)": "In at 2.10 Å (4 O), In at 2.12 Å (5 O), In at 2.21 Å (5 O)", "from_the_defect_Å": 2.67, "in_the_perfect_film": "In at 2.12 Å (4 O), In at 2.14 Å (5 O), In at 2.17 Å (6 O)", "moved_from_there_Å": 0.23, "initial-state_shift_in_r²SCAN_eV": 0.17, "of_which_the_change_from_the_perfect_film_eV": 0.38, "shift_with_the_hole_eV": {"r²SCAN": 0.01, "LAK": 0.02, "HSE06": 0.0}}, {"line": "In 3d of atom 54", "is": "the nearest metal to an H on metal", "neighbours": "O at 2.05, 2.13, 2.19 and 2.20 Å; H at 1.88 Å; nearest metal In at 3.32 Å", "from_the_defect_Å": 1.88, "in_the_perfect_film": "O at 2.06, 2.09, 2.14, 2.22 and 2.22 Å; nearest metal In at 3.36 Å", "moved_from_there_Å": 0.09, "initial-state_shift_in_r²SCAN_eV": 0.45, "of_which_the_change_from_the_perfect_film_eV": 0.35, "shift_with_the_hole_eV": {"r²SCAN": 0.32, "LAK": 0.29, "HSE06": 0.33}}], "other_atoms_within_4_Å": {"columns": "the atom (and its neighbours), its distance from the defect in Å, its initial-state shift in r²SCAN, and the change in that from the perfect film, in eV", "rows": ["In 62 (4 O and 1 H, was 4 O) 2.20 0.42 0.30", "In 51 (5 O and 1 H, was 6 O) 2.31 0.22 0.50", "O 109 (In4) 2.89 0.65 -0.01", "O 122 (In3) 2.89 -0.19 0.21", "O 97 (In4) 2.90 0.35 0.09", "O 89 (In3) 2.93 0.11 0.13", "O 175 (In4, was In3) 2.95 0.17 0.23", "O 144 (In4) 3.25 0.08 0.16", "O 166 (In3) 3.36 -0.22 0.06", "O 106 (In4) 3.37 0.47 0.08", "O 178 (In3) 3.66 0.20 0.22", "O 101 (In4) 3.68 -0.02 0.12", "In 50 (4 O) 3.77 0.34 0.00", "In 10 (6 O) 3.81 0.10 0.13", "In 40 (5 O) 3.82 0.17 0.07", "In 29 (5 O) 3.88 -0.46 0.06", "In 20 (5 O) 3.94 0.55 0.03", "O 139 (In4) 3.99 0.75 0.05"]}, "initial-state_shifts_in_r²SCAN_of_the_cell's_107_O": {"mean_change_from_the_perfect_film_of_the_12_within_4_Å_eV": 0.14, "greatest_eV": {"here": 0.75, "at_the_same_sites_in_the_perfect_film": 0.77}, "number_over_+0.8_eV": {"here": 0, "at_the_same_sites_in_the_perfect_film": 0}}, "rough_addition_to_the_shifts_beside_the_defect_if_it_were_alone,_with_no_background_or_free_carriers,_as_a_point_charge_in_the_film's_calculated_static_permittivity_eV": 0.16, "mean_seconds_for_one_hole_on_16_vCPUs,_with_the_last_two_starting_from_r²SCAN's_orbitals": {"the start in PBEsol": 214, "r²SCAN": 360, "LAK": 500, "HSE06": 2064}, "run_times": ["r²SCAN ground state, with core levels and field gradients, in VASP, 2 runs (180 atoms): 461 to 715 s each on 16 vCPUs (AMD EPYC, Intel Xeon).", "single points with a core hole in r²SCAN, then LAK, then HSE06, in VASP, 2 runs (180 atoms): 2,901 to 3,374 s each on 16 vCPUs (AMD EPYC, Intel Xeon).", "LAK ground state, with core levels and field gradients, in VASP (180 atoms): 1,075 s on 16 vCPUs (AMD EPYC).", "HSE06 ground state, with core levels and field gradients, in VASP (180 atoms): 2,855 s on 16 vCPUs (AMD EPYC)."]}